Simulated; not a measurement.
{"material": "amorphous SiO₂/largely crystalline HfO₂ with an oxide layer of 75% Dy and 25% B", "family": "dipole layers between amorphous silica and largely crystalline hafnia", "design": {"dopant": "Dy", "codopant": "B", "share": 25}, "added_cations_1e14_per_cm2": {"B": 1.81, "Dy": 5.44}, "method": "Learned potentials made this structure. NEP89 quenched the two films, and PET-MAD relaxed them, and then, with every mass set to 25 u, melted the middle of the stack at 5000 K, held it at 3200 K for 4.5 ps, cooled it to 1400 K in 9 ps and then to 100 K, and relaxed it. r²SCAN in our DFT code at 500 eV (PAW, Γ point, dipole correction) then relaxed it for up to 12 steps, towards 0.12 eV/Å. Atoms tagged 0 stayed where the potentials put them, and those tagged 2 moved as one body. The undoped stacks' and crystalline oxides' values were calculated beforehand in our DFT code, with the same PAW files. A threshold shift is the vacuum step of a blank, which is the same stack with a layer of HfO₂, less this stack's. The learned potential is poor for open 4f shells, so it melted Y in place of Dy, and only the DFT relaxation tells the two apart. There Dy is trivalent, with its 4f electrons held in the core, so their levels are left out of the gap.", "check_against_measurements": "This method missed its check: for six elements, differences between mean shifts were 0.32 V off, where 0.25 was allowed and predicting no change gives 0.44. That supports a large change's direction, and not its size. The other quantities are unchecked. No measured shift was compared for B. Measured with Dy alone, in other stacks: about −0.25 V from a 1 nm cap, of which an unknown share reached the interface (Van Elshocht et al., Journal of Vacuum Science and Technology B 27, 209, 2009).", "limits": "There is no silicon channel, gate metal or fixed charge, and the layer was put at the interface by hand. The potentials have no explicit long-range electrostatics. PET-MAD's energies favour large dipoles more than r²SCAN's do, so it probably exaggerates differences between layers. The slab's free faces can set its gap. The melt's height is fixed by an assumed volume for each oxide, which the added thickness mostly repeats.", "note": "This is one small glass. Its step scatters from glass to glass by 0.6 to 1.2 V, depending on the layer, so only the mean of many is a prediction. A state's shares are as our DFT code divides it among the atoms, and another division would give other shares.", "caution": "Some of these results are doubtful; see the notes after them.", "zero_of_the_shifts": "The blank only adds HfO₂ to HfO₂, which should shift nothing, yet its vacuum step lies 0.26 ± 0.05 V from that of the stack with no layer, for an unknown cause. So the zero of these shifts is unsure by about that much, and those from the blank were mostly more negative than the measured ones. This layer's mean shift is negative from the blank and positive from the stack with no layer, so the calculation doesn't show which way it moves a threshold.", "threshold_shift_of_all_cells_V": {"mean": -0.259, "standard_error": 0.069, "cells": 128, "mean_from_the_stack_with_no_layer": 0.006}, "r2SCAN": {"vacuum_step_hafnia_less_silica_eV": -1.616, "slab_gap_eV": 4.029, "highest_filled_state_shares": {"O": 0.94, "Si": 0.03, "Hf": 0.01, "Dy": 0.02, "B": 0.01}, "lowest_empty_state_shares": {"O": 0.39, "Si": 0.0, "Hf": 0.61, "Dy": 0.0, "B": 0.0}, "threshold_shift_V": -0.024, "largest_force_left_eV_per_angstrom": 0.288, "dopants": {"B": {"effective_coordination_number": 2.97, "oxygen_bond_angstrom": 1.377, "share_of_its_oxygens_on_Si": 0.0, "share_of_its_oxygens_on_Hf": 0.5}, "Dy": {"effective_coordination_number": 4.99, "oxygen_bond_angstrom": 2.255, "share_of_its_oxygens_on_Si": 0.32, "share_of_its_oxygens_on_Hf": 0.56}}, "Si_O_Si_bridges": 44, "oxygens_on_one_Si": 8, "O_O_bonds": 0}, "HSE06_on_that_structure": {"vacuum_step_hafnia_less_silica_eV": -1.746, "slab_gap_eV": 5.118}, "structure_from_the_learned_potentials": {"cell_angstrom": [10.5, 10.5, 29.0], "elements": "O O Si O Si O Si O O O O Si O Si O O Si O O O O O O Si O O O O Si O O O Si Si Si O O Si O O Si O Si O O Si Si O O Si O Si Si O Si Si O O O O O O O O O O O Si O O Si Si O O Hf Hf O O O Hf Hf O O O O Hf Hf O Hf O Hf Hf O O O O O O O Hf Hf O O O O O O O O O Hf Hf O O O Hf Hf O O Hf O Hf O O O O Hf O Hf Hf O Hf Hf O O O O O Hf O Hf O O O O Dy Dy O B O O Dy O O O B O O Dy Dy Dy O O O", "tags": "00001100111011010101000000110000100001011011001110101111010001100100101011122122111212212221211121221111211112211212122221222111222112221212122111111111111111111111", "positions_angstrom": [[2.664, 7.051, 7.454], [5.564, 3.476, 7.925], [6.219, 0.589, 6.955], [2.446, 10.055, 8.865], [3.845, 3.343, 11.996], [8.386, 0.534, 10.569], [6.163, 3.412, 6.425], [1.375, 8.033, 5.421], [6.486, 8.424, 13.96], [6.694, 6.999, 10.058], [9.727, 9.011, 11.695], [8.824, 4.387, 7.243], [5.141, 8.634, 11.742], [6.24, 1.731, 12.171], [7.292, 1.156, 8.067], [0.098, 6.56, 12.187], [5.41, 6.345, 5.931], [4.208, 7.451, 9.605], [6.736, 7.254, 5.622], [0.122, 10.438, 9.686], [0.376, 8.959, 7.672], [8.032, 5.595, 7.923], [9.531, 3.603, 8.483], [0.558, 3.048, 8.505], [3.46, 4.846, 8.504], [6.916, 9.828, 6.221], [5.949, 3.462, 15.098], [6.52, 0.261, 12.795], [0.179, 8.973, 6.074], [4.008, 6.889, 5.237], [3.392, 2.081, 8.525], [5.607, 4.732, 5.607], [0.812, 2.586, 11.657], [7.649, 8.38, 6.413], [3.836, 6.4, 8.381], [9.908, 4.815, 6.102], [5.872, 1.86, 5.958], [9.821, 10.499, 11.051], [5.21, 6.528, 7.53], [1.097, 8.065, 10.119], [7.374, 3.615, 14.267], [7.77, 8.082, 8.023], [5.566, 8.187, 10.239], [9.272, 6.948, 9.918], [9.162, 8.438, 5.775], [3.307, 0.58, 7.903], [7.947, 6.835, 9.015], [0.251, 1.006, 11.996], [10.412, 3.574, 12.478], [0.934, 4.253, 5.997], [4.736, 2.118, 12.671], [4.21, 3.451, 8.789], [7.045, 0.555, 9.648], [4.238, 10.059, 13.868], [1.054, 9.302, 9.07], [5.579, 9.435, 13.124], [0.987, 2.714, 5.375], [4.286, 3.516, 10.435], [1.383, 4.032, 7.526], [1.86, 5.415, 5.363], [4.829, 0.07, 7.651], [0.95, 2.874, 10.052], [6.198, 1.631, 10.537], [2.594, 0.757, 6.448], [7.766, 3.491, 6.443], [7.207, 2.878, 12.793], [0.278, 0.039, 5.568], [2.464, 6.873, 5.834], [6.266, 9.597, 9.667], [0.528, 1.597, 7.757], [10.297, 7.579, 11.032], [1.073, 1.298, 6.227], [7.322, 1.854, 18.033], [4.117, 4.649, 12.869], [8.593, 5.201, 19.644], [2.405, 8.685, 23.342], [0.935, 8.688, 21.949], [4.723, 5.117, 18.093], [8.906, 8.696, 21.741], [2.407, 1.683, 23.342], [8.806, 8.697, 19.542], [9.99, 0.033, 20.111], [10.005, 3.402, 20.01], [1.259, 10.436, 23.763], [6.513, 0.342, 16.172], [2.406, 5.181, 23.34], [10.323, 3.434, 22.226], [5.926, 6.549, 16.145], [7.66, 5.187, 23.326], [3.704, 6.934, 23.712], [5.069, 6.936, 22.236], [0.534, 3.49, 18.098], [3.703, 10.434, 23.717], [7.224, 5.026, 18.086], [7.546, 10.368, 19.591], [4.865, 8.666, 18.062], [8.906, 1.686, 21.744], [4.533, 3.388, 20.018], [0.938, 5.184, 21.943], [5.067, 10.435, 22.239], [3.519, 5.338, 19.635], [7.566, 6.971, 19.691], [4.885, 10.435, 20.079], [1.896, 2.133, 18.644], [3.652, 8.689, 21.756], [9.887, 5.266, 18.055], [10.053, 6.875, 20.126], [0.9, 3.465, 16.127], [4.757, 1.595, 17.94], [6.181, 8.687, 21.943], [5.07, 3.434, 22.236], [6.066, 3.437, 18.534], [2.476, 10.184, 19.107], [6.184, 1.684, 21.95], [2.024, 5.068, 14.794], [10.325, 6.936, 22.225], [3.657, 8.711, 19.662], [8.956, 6.939, 23.694], [6.513, 10.433, 23.761], [7.658, 8.687, 23.328], [8.909, 5.188, 21.741], [6.118, 6.869, 18.131], [1.259, 3.436, 23.763], [8.955, 10.438, 23.705], [3.655, 1.682, 21.756], [2.457, 0.504, 15.835], [8.416, 1.227, 16.263], [1.873, 4.908, 18.631], [7.661, 1.684, 23.332], [10.321, 10.438, 22.229], [3.704, 3.431, 23.712], [6.178, 10.27, 18.11], [8.713, 1.641, 19.665], [6.184, 5.187, 21.942], [6.514, 3.439, 23.757], [1.262, 6.933, 23.757], [4.872, 6.9, 20.051], [8.954, 3.437, 23.697], [0.735, 6.807, 18.355], [3.655, 5.182, 21.756], [3.494, 1.466, 19.545], [0.937, 1.687, 21.947], [6.515, 6.937, 23.756], [7.423, 8.562, 17.729], [9.961, 7.016, 15.242], [0.892, 0.086, 17.467], [2.007, 10.203, 13.948], [2.378, 7.17, 19.506], [2.054, 3.929, 15.547], [1.275, 8.383, 14.469], [7.959, 5.144, 14.193], [4.399, 5.118, 14.934], [8.501, 2.73, 15.057], [7.389, 3.412, 20.034], [9.83, 10.492, 15.893], [0.709, 7.605, 15.425], [3.303, 3.338, 15.72], [1.419, 7.355, 16.586], [7.71, 7.251, 15.151], [10.416, 5.226, 13.803], [4.488, 1.43, 15.519], [10.309, 8.646, 18.236], [9.796, 1.77, 17.853], [2.361, 2.624, 12.189]]}, "structure_after_r2SCAN": {"cell_angstrom": [10.5, 10.5, 29.0], "elements": "O O Si O Si O Si O O O O Si O Si O O Si O O O O O O Si O O O O Si O O O Si Si Si O O Si O O Si O Si O O Si Si O O Si O Si Si O Si Si O O O O O O O O O O O Si O O Si Si O O Hf Hf O O O Hf Hf O O O O Hf Hf O Hf O Hf Hf O O O O O O O Hf Hf O O O O O O O O O Hf Hf O O O Hf Hf O O Hf O Hf O O O O Hf O Hf Hf O Hf Hf O O O O O Hf O Hf O O O O Dy Dy O B O O Dy O O O B O O Dy Dy Dy O O O", "tags": "00001100111011010101000000110000100001011011001110101111010001100100101011122122111212212221211121221111211112211212122221222111222112221212122111111111111111111111", "positions_angstrom": [[2.664, 7.051, 7.454], [5.564, 3.476, 7.925], [6.219, 0.589, 6.955], [2.446, 10.055, 8.865], [3.732, 3.364, 11.942], [8.348, 0.525, 10.592], [6.163, 3.412, 6.425], [1.375, 8.033, 5.421], [6.636, 8.491, 13.724], [6.707, 6.957, 10.027], [9.768, 8.992, 11.704], [8.824, 4.387, 7.243], [5.166, 8.62, 11.635], [6.071, 1.775, 12.088], [7.292, 1.156, 8.067], [0.012, 6.46, 12.12], [5.41, 6.345, 5.931], [4.209, 7.455, 9.582], [6.736, 7.254, 5.622], [0.06, 10.39, 9.646], [0.376, 8.959, 7.672], [8.032, 5.595, 7.923], [9.531, 3.603, 8.483], [0.558, 3.048, 8.505], [3.46, 4.846, 8.504], [6.916, 9.828, 6.221], [5.863, 3.408, 15.165], [6.433, 0.351, 12.78], [0.179, 8.973, 6.074], [4.008, 6.889, 5.237], [3.392, 2.081, 8.525], [5.607, 4.732, 5.607], [0.721, 2.572, 11.598], [7.649, 8.38, 6.413], [3.836, 6.4, 8.381], [9.908, 4.815, 6.102], [5.872, 1.86, 5.958], [9.786, 10.467, 11.019], [5.21, 6.528, 7.53], [1.125, 8.079, 10.156], [7.227, 3.614, 14.196], [7.77, 8.082, 8.023], [5.598, 8.159, 10.164], [9.303, 6.994, 9.852], [9.162, 8.438, 5.775], [3.307, 0.58, 7.903], [7.962, 6.829, 8.994], [0.295, 0.943, 11.925], [10.132, 3.474, 12.245], [0.934, 4.253, 5.997], [4.521, 2.032, 12.581], [4.21, 3.451, 8.789], [7.031, 0.537, 9.626], [4.1, 9.875, 13.554], [1.056, 9.289, 9.064], [5.583, 9.42, 12.999], [0.987, 2.714, 5.375], [4.261, 3.488, 10.418], [1.383, 4.032, 7.526], [1.86, 5.415, 5.363], [4.829, 0.07, 7.651], [0.996, 2.825, 10.015], [6.117, 1.592, 10.471], [2.594, 0.757, 6.448], [7.766, 3.491, 6.443], [6.877, 3.036, 12.68], [0.278, 0.039, 5.568], [2.464, 6.873, 5.834], [6.299, 9.567, 9.6], [0.528, 1.597, 7.757], [10.294, 7.542, 11.018], [1.073, 1.298, 6.227], [6.93, 1.505, 17.303], [4.102, 4.666, 12.743], [8.188, 4.891, 18.88], [1.965, 8.377, 22.561], [0.495, 8.38, 21.167], [4.268, 4.962, 17.25], [8.465, 8.388, 20.96], [1.967, 1.375, 22.56], [8.352, 8.428, 18.846], [9.582, -0.279, 19.346], [9.609, 3.095, 19.227], [0.819, 10.128, 22.981], [6.018, 0.062, 15.539], [1.966, 4.873, 22.558], [9.883, 3.126, 21.445], [5.779, 6.517, 15.561], [7.22, 4.879, 22.545], [3.264, 6.626, 22.93], [4.629, 6.628, 21.455], [0.094, 3.158, 17.286], [3.263, 10.126, 22.936], [6.779, 4.834, 17.412], [7.103, 10.108, 18.944], [4.45, 8.399, 17.372], [8.466, 1.378, 20.963], [4.13, 3.136, 19.178], [0.498, 4.876, 21.162], [4.627, 10.127, 21.457], [3.056, 5.04, 18.834], [7.157, 6.696, 19.039], [4.418, 10.134, 19.326], [1.492, 1.899, 17.898], [3.212, 8.381, 20.974], [9.425, 4.918, 17.254], [9.669, 6.527, 19.325], [0.613, 3.304, 15.33], [4.34, 1.282, 17.242], [5.741, 8.379, 21.161], [4.63, 3.127, 21.454], [5.695, 3.18, 17.618], [2.0, 9.942, 18.421], [5.743, 1.376, 21.168], [1.905, 5.13, 14.622], [9.884, 6.628, 21.443], [3.119, 8.398, 18.866], [8.516, 6.631, 22.913], [6.073, 10.126, 22.979], [7.218, 8.379, 22.546], [8.469, 4.88, 20.96], [5.714, 6.655, 17.532], [0.819, 3.128, 22.981], [8.514, 10.13, 22.923], [3.215, 1.374, 20.974], [1.995, 0.286, 15.118], [7.943, 0.818, 15.548], [1.423, 4.627, 17.79], [7.221, 1.376, 22.55], [9.881, 10.13, 21.448], [3.263, 3.123, 22.93], [5.709, 10.03, 17.493], [8.313, 1.344, 18.888], [5.743, 4.879, 21.16], [6.074, 3.131, 22.976], [0.822, 6.625, 22.976], [4.404, 6.599, 19.308], [8.514, 3.129, 22.916], [0.27, 6.524, 17.531], [3.215, 4.874, 20.974], [3.053, 1.207, 18.813], [0.497, 1.379, 21.165], [6.075, 6.63, 22.974], [7.055, 8.332, 17.095], [10.149, 6.769, 15.298], [0.467, -0.369, 16.741], [1.898, 9.868, 13.268], [1.902, 6.821, 18.802], [1.872, 3.832, 15.07], [1.196, 8.099, 13.977], [7.935, 5.082, 14.179], [4.216, 5.121, 14.8], [8.32, 2.531, 14.703], [6.994, 3.104, 19.181], [9.167, 9.856, 15.302], [0.81, 7.56, 15.143], [3.053, 3.168, 15.23], [1.485, 7.8, 16.335], [7.748, 7.399, 15.055], [10.218, 5.035, 13.693], [4.045, 1.216, 14.97], [9.791, 8.317, 17.52], [9.424, 1.379, 17.071], [2.216, 2.78, 12.204]]}, "notes_on_the_results": {"known_limit": "Where our DFT code holds a lanthanide's 4f shell in the core, it uses pslibrary's PAW files with an added f projector. That projector was set by agreement with VASP, so a repeat in VASP isn't wholly independent. "}, "run_times": ["melt and quench of 2 cells with the learned potential PET-MAD, 64 runs (164 atoms): 3,274 to 5,510 s each on 4 vCPUs (AMD EPYC).", "r²SCAN relaxation in our DFT code, 128 runs (164 atoms): 138 to 979 s each on 16 vCPUs (AMD EPYC, Intel Xeon).", "HSE06 single point in our DFT code, 4 runs (164 atoms): 504 to 807 s each on 16 vCPUs (AMD EPYC)."]}